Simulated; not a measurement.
{"formula": "RbCuCoSe3", "space_group": "P2_1/m", "property": "Bader charges", "method": {"name": "r²SCAN, with Bader's analysis of the density", "program": "our DFT code", "known_error": "In our tests on over 100 crystals, our DFT code's and VASP's mean charges of an element differed by 0.01 e in the median, and by about 0.3 e at most, in perchlorates, where our DFT code's match a calculation with all the electrons."}, "notes": ["Sites are numbered by element in the order of the structure's list, and are given only where an element's atoms differ by 0.05 e or more.", "A Bader charge is not an oxidation state: in a salt it's usually smaller, and in an alloy it also counts how the atoms share the space.", "Our own script averages the atoms' charges, and gives any maximum of the density on a bond between two like atoms of a non-metal or metalloid to those atoms.", "Electrons between the atoms, as in an electride, count as an atom's unless the density has a maximum there."], "values": {"mean_charges_e": {"Rb": 0.8, "Cu": 0.4, "Co": 0.62, "Se": -0.61}, "charges_of_unlike_sites_e": {"Se1": -0.46, "Se2": -0.67, "Se3": -0.7}, "mean_basin_volumes_Å3": {"Rb": 27.8, "Cu": 12.8, "Co": 10.5, "Se": 28.5}}, "structure": {"cell": {"a": 8.521, "b": 3.667, "c": 9.736, "beta": 116.13}, "sites": [["Rb", "2e", 0.0274, 0.25, 0.2639], ["Cu", "2e", 0.528, 0.25, 0.5993], ["Co", "2e", 0.4747, 0.25, 0.1465], ["Se", "2e", 0.3543, 0.25, 0.8756], ["Se", "2e", 0.6668, 0.25, 0.426], ["Se", "2e", 0.72, 0.25, 0.8635]], "relaxed_in": "r²SCAN", "starting_structure": "a calculated one from the Open Quantum Materials Database"}, "ground_state": {"method": "r²SCAN", "program": "our DFT code", "energy_above_hull_meV_per_atom": 54, "magnetic_order": "none"}, "run_times": {"this_property": ["Our DFT code, r²SCAN single point with Bader charges (12 atoms, 320 k-points): 21 s on 16 vCPUs (Intel Xeon)."]}}